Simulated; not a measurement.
{"formula": "Ni2RuIr2", "space_group": "Immm", "property": "band gap", "method": {"name": "HSE06, without phonons or spin–orbit coupling", "program": "dft", "known_error": "In our tests HSE06 closed several narrow gaps, of up to 0.3 eV, and an optical one of 0.75 eV. A zero can also be false where the real crystal has a lower symmetry."}, "notes": ["The remaining notes are on the crystal's structure and ground state.", "r²SCAN can give a metal moments that are too large, or that the real one lacks, and can choose the wrong order."], "structure": {"cell": {"a": 2.664, "b": 3.703, "c": 12.927}, "sites": [["Ni", "4i", 0, 0, 0.2028], ["Ru", "2a", 0, 0, 0], ["Ir", "4i", 0, 0, 0.3955]], "relaxed_in": "r²SCAN", "starting_structure": "a calculated one from the Alexandria database"}, "values": {"band_gap_eV": 0.0}, "ground_state": {"method": "r²SCAN", "program": "dft", "energy_above_hull_meV_per_atom": 59, "band_gap_eV": 0.0, "band_gap_with_spin_orbit_eV": 0.0, "magnetic_order": "ferromagnetic"}, "notes_on_the_results": {"notes": ["Neither spin has a gap at the Fermi level in HSE06."]}, "run_times": {"this_property": ["HSE06 single point with band energies (5 atoms, 320 k-points, bands at 9 k-points, spin-polarised): 37 s on 16 vCPUs (AMD EPYC).", "HSE06 single point (5 atoms, 320 k-points, spin-polarised): 23 s on 16 vCPUs (AMD EPYC).", "Together these used 16 vCPU-minutes."]}}